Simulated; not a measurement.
{"reaction": "AuMe(thf) → AuMe + THF", "what": "Loss of thf from methyl(tetrahydrofuran)gold as a neutral molecule, in the gas", "ligands": {"Me": "methyl", "thf": "tetrahydrofuran"}, "about": "Each species is calculated as one uncharged molecule in vacuum, in its lowest form found, whatever its form in a real solid, liquid or vapour. Molecules are chosen to fill series, and some have never been made.", "series": ["Loss of L from AuMeL as a neutral molecule, in the gas"], "method": {"program": "The DFT code, in Gaussian basis sets, with all electrons and scalar relativity (X2C).", "structures": "Shapes, conformers and spins were searched with the learned potential OrbMol-v2. The lowest few of each spin were then relaxed in PBE0-D3(BJ), which also gave the harmonic vibrations. That used x2c-TZVPPall on C and H, and the energies' basis on other atoms.", "energies": "Single points on those structures, each with a search for lower electronic states, in x2c-TZVPPall (quadruple zeta from K on) with added diffuse functions, and with no counterpoise correction. Open shells are unrestricted, and so is a singlet where that lowers it. Each species has the spin that is lowest in ωB97M-V, which is the main method. ωB97M(2) is a double hybrid. Its second-order term can fail badly for a partly filled d shell, above all in the first row.", "CCSD(T)": "On restricted Hartree–Fock orbitals, in x2c-TZVPPall, plus MP2's change on going to x2c-QZVPPall with added diffuse functions. Hf to Hg instead have cc-pwCVTZ-PP and cc-pwCVQZ-PP, with core potentials. The valence is correlated, with any shells just under it, and the rest is frozen. It isn't extrapolated to a complete basis.", "thermal_terms": "An ideal gas at 1 bar, of rigid rotors with PBE0-D3(BJ)'s unscaled harmonic vibrations. The entropy of modes under about 100 cm⁻¹ is damped by Grimme's formula. Only one conformer counts, so entropies and free energies of floppy molecules are rough. All the methods share these terms, and the spin–orbit shift.", "charges_and_bond_orders": "Intrinsic charges and spin populations come from the DFT code's own form of intrinsic atomic orbitals, and bond orders are Wiberg–Mayer indices in similar orbitals.", "spin_orbit_coupling": "Its shift is that of self-consistent two-component PBE0, in a triple-zeta basis with spin–orbit core potentials on heavy atoms. A light degenerate radical has its first-order lowering instead, and a free F, Cl or Br atom has its hydride's shift plus that lowering (an atom's from the DFT code's built-in PBE atom)."}, "check_against_measurements": "On 25 measured binding enthalpies of neutral ligands (mostly CO on transition metals, and amines and ethers on group 13), ωB97M-V is off by a mean of 13 kJ/mol (12%), and misses the marks that were set beforehand. Its changes between like molecules are 52% off, and 23 of the 27 clear ones have the right sign. The other methods' mean errors are PBE0-D3(BJ) 14% (a miss), r²SCAN-D4 17% (a miss), ωB97M(2) 27% (a miss), CCSD(T) 9.9% on 18. CCSD(T)'s leaves out 2 cases with a free Cu atom or opposed spins, withheld by a rule made after this check showed that such values can be far off.", "check_of_the_search": "Of 139 random reactions that were searched again, with 2.5 times the effort and other random starts, 0 of 263 species and 2 of 32 saddles came out over 4 kJ/mol lower. The largest fall in a barrier was 41 kJ/mol (13%). The reaction enthalpies moved by a mean of 0.1 kJ/mol (0.04%). That leaves out 1 whose repeat hadn't ended.", "products_less_reactants": {"enthalpy_at_298_K_kJ_per_mol": {"ωB97M-V": 86.5, "PBE0-D3(BJ)": 79.8, "r²SCAN-D4": 87.3, "ωB97M(2)": 94.1, "CCSD(T)": 86.2}, "agreement": "The 5 values agree on its sign. They span 14 kJ/mol, or 17% of ωB97M-V's.", "its_parts_kJ_per_mol": {"ωB97M-V electronic energy": 91.8, "spin–orbit shift": 1.8, "PBE0-D3(BJ) zero-point energy": -6.2, "heating to 298 K": -0.7}, "PBE0-D3(BJ)_entropy_at_298_K_J_per_mol_K": 146, "ωB97M-V_Gibbs_energy_at_1_bar_kJ_per_mol": {"298 K": 43, "500 K": 12, "700 K": -19}, "D3(BJ)_dispersion's_part_of_PBE0's_value_kJ_per_mol": 11.9}, "the_broken_bond_in_PBE0-D3(BJ)": {"ligand": "thf", "distances_Å": {"Au–O": 2.212}, "bond_order": 0.16, "relaxed_force_constant_N_per_m": 92, "ligand's_intrinsic_charge_e": 0.1, "ligand's_Bader_charge_e": 0.08, "electronic_energy_to_part_the_unrelaxed_fragments_kJ_per_mol": 89, "their_relaxation_afterwards_kJ_per_mol": {"the rest": -1, "the ligand": -2}}, "ceilings_on_the_rate": {"method": "A rough ceiling, as no path was searched: the equilibrium constant, times the rate at which the two products would rejoin if every collision of hard spheres 5 Å across did so, and at most kT/h. A barrier to rejoining, a change of spin or the need to line up makes the real rate lower, perhaps by powers of ten. It's the forward rate alone, in the high-pressure limit, so a small molecule at a reactor's pressure can be far slower, and a surface far faster. The rates aren't checked against measurements, and an error of 10 kJ/mol changes one 8-fold at 300 °C. The methods share their entropies, whose error can be tenfold too, and isn't in the spread.", "200 °C": {"log10_of_the_rate_per_s": {"ωB97M-V": 8.0, "PBE0-D3(BJ)": 8.7, "r²SCAN-D4": 7.9, "ωB97M(2)": 7.1, "CCSD(T)": 8.0}, "spread_across_methods_in_powers_of_ten": 1.6, "in_ωB97M-V": {"set_by": "the products' parting", "ΔH_kJ_per_mol": 84, "log10_of_the_prefactor_of_exp(−ΔH/RT)_per_s": 17.2}}, "300 °C": {"log10_of_the_rate_per_s": {"ωB97M-V": 9.6, "PBE0-D3(BJ)": 10.3, "r²SCAN-D4": 9.6, "ωB97M(2)": 8.9, "CCSD(T)": 9.7}, "spread_across_methods_in_powers_of_ten": 1.3, "in_ωB97M-V": {"set_by": "the products' parting", "ΔH_kJ_per_mol": 82, "log10_of_the_prefactor_of_exp(−ΔH/RT)_per_s": 17.2}}, "400 °C": {"log10_of_the_rate_per_s": {"ωB97M-V": 10.8, "PBE0-D3(BJ)": 11.3, "r²SCAN-D4": 10.8, "ωB97M(2)": 10.2, "CCSD(T)": 10.8}, "spread_across_methods_in_powers_of_ten": 1.1, "in_ωB97M-V": {"set_by": "the products' parting", "ΔH_kJ_per_mol": 81, "log10_of_the_prefactor_of_exp(−ΔH/RT)_per_s": 17.1}}}, "species": [{"species": "AuMe(thf)", "name": "methyl(tetrahydrofuran)gold", "formula": "C5H11AuO", "spin": "singlet", "starts_relaxed": {"by the learned potential": 40, "by DFT, until clearly higher": 2}, "in_PBE0-D3(BJ)": {"bonds_to_the_centre": [{"ligand": "Me", "count": 1, "distances_Å": {"Au–C": 1.998}, "bond_order": 0.88, "relaxed_force_constant_N_per_m": 281, "ligand's_intrinsic_charge_e": -0.32}, {"ligand": "thf", "count": 1, "distances_Å": {"Au–O": 2.212}, "bond_order": 0.16, "relaxed_force_constant_N_per_m": 92, "ligand's_intrinsic_charge_e": 0.1}], "angles_degrees": {"C–Au–O": [180]}, "centre's_charge_e": {"intrinsic": 0.21, "Bader": 0.07}, "dipole_moment_D": 4.85, "highest_filled_level_eV": -6.34, "orbital_gap_eV": 5.95, "zero_point_energy_kJ_per_mol": 407.2, "entropy_at_298_K_J_per_mol_K": 410, "strongest_harmonic_infrared_bands_[cm⁻¹,km/mol]": [[374, 34], [945, 100], [1086, 50], [1496, 27], [3039, 139]], "atoms_Å": "Au 0.000 0.000 0.000; C -1.846 -0.206 -0.737; H -2.372 -1.004 -0.207; H -1.798 -0.463 -1.798; H -2.409 0.723 -0.624; C 2.054 2.251 1.976; C 2.593 2.481 0.549; C 2.897 1.075 0.046; O 2.047 0.211 0.811; C 2.103 0.737 2.143; H 1.028 2.608 2.059; H 2.650 2.754 2.737; H 3.483 3.109 0.532; H 1.834 2.951 -0.074; H 2.675 0.910 -1.006; H 3.934 0.788 0.249; H 3.048 0.411 2.591; H 1.272 0.313 2.701"}}, {"species": "AuMe", "name": "methylgold", "formula": "CH3Au", "spin": "singlet", "spins_tried": ["singlet", "triplet"], "starts_relaxed": {"by the learned potential": 22, "by DFT, until clearly higher": 10}, "in_PBE0-D3(BJ)": {"bonds_to_the_centre": [{"ligand": "Me", "count": 1, "distances_Å": {"Au–C": 2.001}, "bond_order": 1.03, "relaxed_force_constant_N_per_m": 252, "ligand's_intrinsic_charge_e": -0.14}], "centre's_charge_e": {"intrinsic": 0.14, "Bader": -0.01}, "dipole_moment_D": 0.39, "highest_filled_level_eV": -7.04, "orbital_gap_eV": 4.98, "zero_point_energy_kJ_per_mol": 93.6, "entropy_at_298_K_J_per_mol_K": 258, "strongest_harmonic_infrared_bands_[cm⁻¹,km/mol]": [[801, 59], [1202, 40], [1441, 2], [3059, 10], [3169, 2]], "atoms_Å": "Au 0.000 0.000 0.000; C -0.574 1.166 -1.521; H -1.550 1.582 -1.271; H -0.629 0.545 -2.413; H 0.170 1.953 -1.635"}}, {"species": "THF", "name": "tetrahydrofuran", "formula": "C4H8O", "smiles": "C1CCOC1", "spin": "singlet"}], "run_times": ["search over shapes, conformers and spins, with the learned potential OrbMol-v2, 3 runs (5 to 18 atoms): 16 to 110 s each on 4 vCPUs (AMD EPYC).", "PBE0-D3(BJ) relaxations and vibrations, in the DFT code (18 atoms): 264 s on 8 vCPUs (AMD EPYC).", "single points in four functionals, with PBE0's charges and bond orders, in the DFT code (18 atoms): 133 s on 8 vCPUs (AMD EPYC).", "PBE0-D3(BJ) relaxations and vibrations, in the DFT code, 2 runs (5 to 13 atoms): 22 to 449 s each on 4 vCPUs (AMD EPYC).", "single points in four functionals, with PBE0's charges and bond orders, in the DFT code, 2 runs (5 to 13 atoms): 46 to 108 s each on 4 vCPUs (AMD EPYC).", "PBE0 single points without and with spin–orbit coupling, in the DFT code (18 atoms): 11 s on 8 vCPUs (AMD EPYC).", "CCSD(T) in a triple-zeta basis, and MP2 in a quadruple-zeta one, in the DFT code (18 atoms): 333 s on 32 vCPUs (Intel Xeon).", "PBE0 single points without and with spin–orbit coupling, in the DFT code, 2 runs (5 to 13 atoms): 5 to 10 s each on 4 vCPUs (AMD EPYC).", "CCSD(T) in a triple-zeta basis, and MP2 in a quadruple-zeta one, in the DFT code (5 atoms): 19 s on 8 vCPUs (AMD EPYC).", "CCSD(T) in a triple-zeta basis, and MP2 in a quadruple-zeta one, in the DFT code (13 atoms): 18 s on 16 vCPUs (AMD EPYC).", "PBE0-D3(BJ) single points of the two unrelaxed fragments, in the DFT code (5 atoms): 12 s on 4 vCPUs (AMD EPYC)."]}